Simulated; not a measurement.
{"fragment": "HCO", "formula": "CHO", "face": "C54-TiSi₂(131)", "about": "Part of a network of reactions for the thermal atomic layer deposition of TiSi2 on itself. The slab was cut from the crystal at rev-vdW-DF2's lattice (a = 4.805, b = 8.267, c = 8.541 Å), and is 7.5 Å thick, with its lowest 50% of atoms held and Si and Ti outermost. In rev-vdW-DF2 its surface energy is 10% above that of the lowest face that was tried, (111), at chemical potentials midway between those of the film's equilibria with its two neighbouring solids. In rev-vdW-DF2's tests of this slab with Cl, CO and an adatom, a finer k-mesh than the energies' moved an energy of adsorption by up to 0.01 eV (0.8%), a wider cell (where the site was the same) by 0.008 eV (0.5%), and more held layers by 0.01 eV (0.7%), where the percentages are of those energies' mean size. By rev-vdW-DF2's static energies this ending would take up more Si even at the film's Si-poor limit, so a lone fragment here binds to a face that would probably be partly covered. The film is taken to be this form of the crystal, though it may grow in another, or be amorphous.", "method": "Plane-wave PAW DFT. rev-vdW-DF2 made the structures and vibrations, from starts that learned potentials proposed, and r²SCAN+rVV10, optB88-vdW and RPBE are single points on those structures. optB88-vdW is close kin to rev-vdW-DF2, so their agreement shows little, and RPBE has no dispersion, so it binds large fragments too weakly. A star marks what is adsorbed. Each fragment is alone in its cell on a clean face, where a film that grows is crowded and rough. Energies are electronic, with no zero-point energy unless they say so. The slab is Ti24Si48, with its lowest 36 atoms held, in a cell of 1.11 nm² by 22.5 Å, with a dipole correction. Its k-mesh is 2×2 shifted for structures and 3×3 shifted for energies, which are extrapolated from a Gaussian smearing of 0.2 eV. Each energy had a search for lower electronic states. rev-vdW-DF2's also tested for a magnet, and the other methods have spin only where it found one. Free molecules and solids were relaxed in rev-vdW-DF2 too, in cells and meshes of their own, and each method has one cutoff for them and the slab. Atoms count as bonded within 1.22 times the sum of their covalent radii plus 0.1 Å, and hollows of different stacking aren't told apart. Wavenumbers are with the slab held still, so by the reduced mass the stretch of a bond to one of its atoms is too low, by up to about half where that atom is much the lighter.", "search": "The learned potential PET-MAD relaxed 40 starts, which were made by docking it at random sites. It then tried 16 changes to the lowest. Another learned potential relaxed 96 more starts. DFT relaxed 5 of the proposed structures.", "known_errors": ["Against 9 binding energies of H, O and small molecules on Ru, Rh and Ir, derived from measurements, the mean absolute error was 0.33 eV (29% of the mean size) in rev-vdW-DF2, 0.49 (43%) in r²SCAN+rVV10, 0.33 (29%) in optB88-vdW and 0.29 (25%) in RPBE. In rev-vdW-DF2, all of them were too strong. RPBE's error is mostly that of NH₃ and two alkanes, which it binds too weakly or not at all. In rev-vdW-DF2, 7 differences between them of over 0.2 eV (0.61 on average) were 25% off, and 100% had the right sign. So rev-vdW-DF2 missed our pass mark (0.2 eV and 25%, with differences under 50% off and 85% right in sign). Trends between faces are barely tested. No measured case had a halogen, a precursor or a large ligand, or was on Mo or a compound.", "A random 75 early fragments were searched again, about three times as hard and from another seed. In rev-vdW-DF2 that found a state over 0.1 eV lower (3% of a mean formation energy) in 6 of them, by at most 0.8 eV. The larger ones among them had had about 50 to 65 starts on PET-MAD, where later ones have 112."], "first_starts_that_became_something_else_on_PET-MAD": {"CO* + H*": 2}, "formation_energy_eV": {"reaction": "CH4(g) + H2O(g) → HCO* + 2.5 H2(g)", "rev-vdW-DF2": 0.39, "r²SCAN+rVV10": 0.55, "optB88-vdW": 0.33, "RPBE": 1.11, "range": "0.78 eV, 131% of their mean size (0.22 eV without RPBE)", "signs": "agree"}, "in_rev-vdW-DF2": {"bonded": "C to 1 Si and 2 Ti; H to 1 Ti; O to 1 Ti", "bonds_to_the_slab_Å": {"C1–Si(s)": [1.91], "C1–Ti(s)": [2.16, 2.24], "H2–Ti(s)": [2.07], "O3–Ti(s)": [1.91]}, "own_bonds_Å": {"C1–H2": 1.14, "C1–O3": 1.35}, "bader_charge_e": -1.46, "bader_charges_e": {"C1": -0.43, "H2": 0.01, "O3": -1.03}, "work_function_eV": {"clean": 4.38, "with_it": 4.62}, "d_band_centre_of_the_bonded_atoms_when_clean_eV": 1.09, "largest_move_of_a_slab_atom_Å": 0.23, "wavenumbers_cm-1": "193 310 363 445 530 697 1117 1269 2578", "poses_and_their_eV_above_it_on_the_structures_mesh": [["C to 1 Si and 2 Ti; H to 1 Ti; O to 1 Ti", 0.0], ["C to 1 Si and 1 Ti; O to 2 Ti", 0.29], ["C to 1 Si and 1 Ti; O to 1 Ti", 0.29], ["C to 1 Si and 1 Ti; O to 1 Si and 1 Ti", 0.34], ["C to 1 Si and 2 Ti; O to 2 Ti", 0.36]], "structure_Å": "C1 0.00 0.00 1.07; H2 -0.25 -1.04 1.47; O3 -0.59 1.01 1.76; Ti(s) -0.30 -1.36 -0.58; Ti(s) -1.26 1.54 0.05; Si(s) 1.53 0.39 0.01"}, "run_times": ["a search for a fragment's poses with the learned potential PET-MAD (75 atoms): 184 s on 16 vCPUs (Intel Xeon).", "relaxations with a learned potential, and not DFT (75 atoms): 8 s on one shared H100.", "rev-vdW-DF2 relaxation of a slab, 6 runs (72 to 75 atoms): 31 to 610 s each on 16 vCPUs (AMD EPYC, Intel Xeon).", "rev-vdW-DF2 single point on a slab, with a search for lower electronic states, 3 runs (72 to 75 atoms): 17 to 635 s each on 16 vCPUs (AMD EPYC, Intel Xeon).", "r²SCAN+rVV10 single point on a slab, with a search for lower electronic states, 2 runs (72 to 75 atoms): 97 to 172 s each on 16 vCPUs (AMD EPYC, Intel Xeon).", "optB88-vdW single point on a slab, with a search for lower electronic states, 2 runs (72 to 75 atoms): 31 to 41 s each on 16 vCPUs (AMD EPYC).", "RPBE single point on a slab, with a search for lower electronic states, 2 runs (72 to 75 atoms): 38 to 149 s each on 16 vCPUs (Intel Xeon).", "rev-vdW-DF2 force constants of an adsorbate by finite differences in the DFT code (75 atoms): 163 s on 16 vCPUs (AMD EPYC)."]}